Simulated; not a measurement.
{"formula": "La6CO2N3", "space_group": "C2/m", "property": "optical response and colour of a metal", "method": {"name": "r²SCAN", "program": "dft", "known_error": "In our tests on 21 metals, its reflectance near 633 nm missed the measured one by 4 percentage points in the median, but by 19 to 28 in copper, TiN and AuAl₂, and in an earlier test by 38 in VN."}, "notes": ["The spectrum is that of independent particles, without local fields or spin–orbit coupling. The free electrons' damping isn't calculated, but taken as 0.1 eV. The transitions between bands are smeared by 0.1 eV, and their lifetimes, which would smooth peaks and dips, are left out.", "A reflectance is a flat surface's at normal incidence, and the colour is that of its mirror reflection in daylight. They and ε are means over polarisations. The film is free-standing and has that mean ε, and the sunlight is AM1.5G. The sphere is far smaller than the wavelength, and a value for a range is a mean over photon energy. The dip is the lowest clear local minimum from 390 to 750 nm, and its place is only rough.", "r²SCAN misplaces the f levels of La, so the transitions from or to them are unreliable.", "The lowest plasmon is taken as the first energy at which ε₁ rises through zero with an ε₂ under 2, or under 5 if that zero is sharp. The strongest peak of energy loss can lie far higher. Over 8 eV ε₁ often grazes zero, so the plasmon can be many eV wide, and another zero could have counted. Its energy hasn't been tested against measurement."], "values": {"unscreened_plasma_energy_of_free_electrons_eV": 3.06, "least_unscreened_plasma_energy_over_polarisations_eV": 2.89, "polarisation_of_plasmon_and_onset": "in the direction in which the crystal conducts best", "lowest_plasmon_eV": 11.77, "interband_onset_eV": null, "reflectance_percent": {"450 nm": 18, "550 nm": 19, "633 nm": 16, "650 nm": 16}, "permittivity_at_633_nm": {"ε1": 3.6, "ε2": 2.7}, "dip_in_reflectance": {"wavelength_nm": 650, "reflectance_percent": 16}, "interband_ε2": {"0.5 eV": 5.4, "0.75 eV": 2.5, "1 eV": 4.8, "1.25 eV": 4.9, "1.5 eV": 4.0, "2 eV": 2.5, "3 eV": 3.0, "5 eV": 3.9}, "colour_CIELAB": {"L*": 50, "a*": -5, "b*": -1, "C*": 5}, "sunlight_absorbed_by_an_opaque_piece_percent": 72, "daylight_through_a_10_nm_film_percent": 71, "width_of_hyperbolic_range_eV": 0.0, "absorption_of_a_small_sphere_in_water_um2_per_um3": {"400 to 700 nm": 11, "700 to 1350 nm": 15}, "mean_interband_ε2_from_800_to_2500_nm": 4.1}, "structure": {"cell": {"a": 6.47, "b": 11.217, "c": 6.495, "beta": 109.45}, "sites": [["La", "4i", 0.2476, 0, 0.7451], ["La", "8j", 0.2497, 0.3339, 0.7456], ["C", "2a", 0, 0, 0], ["O", "4g", 0, 0.3321, 0], ["N", "2d", 0, 0.5, 0.5], ["N", "4h", 0, 0.1629, 0.5]], "relaxed_in": "r²SCAN", "starting_structure": "a calculated one from the Alexandria database"}, "ground_state": {"method": "r²SCAN", "program": "dft", "energy_above_hull_meV_per_atom": 30, "magnetic_order": "none"}, "notes_on_the_results": {"notes": ["The free electrons' plasma energy is 3.06 eV (3.3 at 47° from a, 3.0 at 28° from c and 2.9 along b). The plasmon is given for light polarised in the direction in which the crystal conducts best. That polarisation's ε₁ first rises through zero at 1.08 eV, but with an ε₂ of 5.4 that is too damped to count as a plasmon. The lowest zero that is sharp, or has little loss, is the plasmon at 11.77 eV.", "Up to 8 eV, the mean ε₂ of the transitions between bands has local peaks of 5.2 at 1.2 eV, 4.9 at 4.2 eV and 8.8 at 7.2 eV. For light polarised in the direction in which the crystal conducts best, the ε₂ of the transitions between bands is already over 1 at 0.3 eV, the lowest energy that is looked at, so no onset is given. But it falls under 1 higher up. Counting only energies below 5 eV, it stays there longest from 0.37 eV, and that stretch ends at 0.70 eV. A clear window, in which it stays under 1 just above the plasmon, is looked for only where the plasmon lies under 5 eV.", "Between 0.5 and 5 eV, a small sphere of it in water absorbs with its most prominent peak at 0.86 eV, where its cross-section for each volume is 18 μm² per μm³ and ε is −3.6 + 4.6i for the polarisation that absorbs most. The sphere's plasmon needs ε₁ near −3.5 and a small ε₂.", "From 1.00 eV to 1.17 eV, ε₁ is negative for one polarisation and positive for another, and that is the widest of several such stretches. But to count as hyperbolic it has to be larger in size than ε₂ in both, and no such range is 0.05 eV wide. Within that stretch it comes nearest at 1.08 eV, where ε is −0.55 + 5.8i along b and 0.63 + 6.2i at 17° from a."]}, "run_times": {"this_property": ["r²SCAN single point with independent-particle optics (12 atoms, 288 k-points, 188 bands, k·p interpolation between the k-points): 65 s on 16 vCPUs (AMD EPYC)."]}}